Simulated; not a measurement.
{"formula": "C10H14O3Se", "space_group": "P-1", "property": "relaxed structure and formation energy", "method": {"name": "r²SCAN+rVV10", "program": "dft", "known_error": "On molecular and organic crystals with hydrogen in our tests, none with a Hubbard U, it put 14 formation energies 0.1 eV per atom below their measured enthalpies, and made volumes 5% too small, on average. Its competing phases and elements may have used any of our builds. Put on one zero, their energies agreed within 0.13 meV per atom in nine of ten, but about one magnetic run in fifty ended in another state."}, "notes": ["The hull is built from a list of measured and predicted phases of these elements, in the same method. Most of those were relaxed by a learned potential and then loosely by DFT, which in a few left the potential's cell as it was.", "The formation energy leaves out zero-point energy, which matters with so much hydrogen.", "The cohesive energy is relative to free atoms, and not to free molecules.", "An organic compound can lie far above the hull and still keep, since its bonds change only over high barriers.", "The groups are judged by their atoms' distances, and leave out bonds to metals.", "A label such as C1 counts that element's sites, in the structure's order.", "The formation energy is relative to graphite, H₂ molecules, O₂ molecules and trigonal Se.", "Our list of phases has no other structure of this formula, so none was compared.", "In a crystal of molecules, the gap in r²SCAN+rVV10 was typically 35 to 45% narrower than by G₀W₀ in our tests."], "values": {"formation_energy_eV_per_atom": -0.255, "energy_above_hull_meV_per_atom": 180, "cohesive_energy_eV_per_atom": 4.58, "band_gap_eV": 3.65, "gap_is_direct": false, "least_direct_gap_eV": 3.7, "density_g_per_cm3": 1.76, "volume_Å3_per_atom": 8.81, "magnetic_order": "none", "covalent_groups_of_non_metals_per_formula_unit": {"C10H14O3Se": 1}, "dimensions_of_bonding": 0, "is_polar": false, "nearest_neighbours_Å": {"C–H": 1.09, "C–O": 1.22, "C–Se": 2.01}, "neighbours": {"C1": "1 H at 1.09 Å, 2 O at 1.42 Å and 1 C at 1.56 Å", "C2": "1 H at 1.09 Å, 1 O at 1.42 Å, 1 C at 1.52 Å (O–C–C 103°) and 1 Se at 2.01 Å", "C3 and C8": "2 H at 1.09 to 1.10 Å (105 to 110° apart) and 2 C at 1.51 to 1.53 Å (C–C–C 102 to 114°)", "C4": "1 O at 1.43 Å, 2 C at 1.50 and 1.52 Å and 1 Se at 2.03 Å", "C5 and C6": "1 H at 1.09 Å and 3 C at 1.52 to 1.56 Å", "C7 and C10": "3 H at 1.09 to 1.10 Å and 1 C at 1.50 Å", "C9": "1 O at 1.22 Å and 2 C at 1.50 and 1.51 Å", "H1, H2, H3, H4, H5, H6, H7, H8, H9, H10, H11, H12, H13 and H14": "1 C at 1.09 to 1.10 Å", "O1 and O2": "2 C at 1.42 to 1.43 Å (106° apart)", "O3": "1 C at 1.22 Å", "Se": "2 C at 2.01 and 2.03 Å (90° apart)"}, "lowest_mixture_of_other_formulas": [{"formula": "CH4", "space_group": "I-43m", "share_of_atoms": 0.357, "formation_energy_eV_per_atom": -0.258, "structure_is_from": "the Materials Project"}, {"formula": "H2O", "space_group": "R-3", "share_of_atoms": 0.321, "formation_energy_eV_per_atom": -1.067, "structure_is_from": "the Materials Project"}, {"formula": "C", "share_of_atoms": 0.286}, {"formula": "Se", "share_of_atoms": 0.036}], "energy_above_that_mixture_meV_per_atom": 180}, "structure": {"cell": {"a": 6.284, "b": 9.212, "c": 9.309, "alpha": 72.94, "beta": 73.75, "gamma": 81.59}, "sites": [["C", "2i", 0.0141, 0.2186, 0.4368], ["C", "2i", 0.0888, 0.1781, 0.1988], ["C", "2i", 0.1012, 0.53, 0.7009], ["C", "2i", 0.1484, 0.443, 0.2787], ["C", "2i", 0.1563, 0.7669, 0.7708], ["C", "2i", 0.1756, 0.6927, 0.6393], ["C", "2i", 0.273, 0.5763, 0.2614], ["C", "2i", 0.303, 0.8998, 0.7178], ["C", "2i", 0.3047, 0.9708, 0.844], ["C", "2i", 0.4175, 0.1172, 0.7903], ["H", "2i", 0.0303, 0.8434, 0.4412], ["H", "2i", 0.1423, 0.095, 0.131], ["H", "2i", 0.1466, 0.4676, 0.8084], ["H", "2i", 0.1666, 0.4659, 0.6136], ["H", "2i", 0.1966, 0.685, 0.8726], ["H", "2i", 0.2005, 0.6226, 0.3613], ["H", "2i", 0.2609, 0.9881, 0.6197], ["H", "2i", 0.259, 0.6651, 0.1563], ["H", "2i", 0.3393, 0.7017, 0.558], ["H", "2i", 0.3065, 0.2084, 0.7388], ["H", "2i", 0.4484, 0.5429, 0.2559], ["H", "2i", 0.4304, 0.8897, 0.3005], ["H", "2i", 0.4554, 0.1443, 0.8863], ["H", "2i", 0.4766, 0.8605, 0.6745], ["O", "2i", 0.1191, 0.1119, 0.3507], ["O", "2i", 0.1665, 0.3271, 0.4161], ["O", "2i", 0.2226, 0.9128, 0.9805], ["Se", "2i", 0.2819, 0.3544, 0.0948]], "relaxed_in": "r²SCAN+rVV10", "before_relaxation": {"source": "a measured one from the Crystallography Open Database", "space_group": "P-1", "cell": {"a": 6.388, "b": 9.236, "c": 9.469, "alpha": 73.41, "beta": 74.03, "gamma": 81.77}, "sites": [["C", "2i", 0.0158, 0.2196, 0.4315], ["C", "2i", 0.0842, 0.1792, 0.1975], ["C", "2i", 0.0967, 0.5292, 0.7022], ["C", "2i", 0.1489, 0.4423, 0.2757], ["C", "2i", 0.1568, 0.7653, 0.7712], ["C", "2i", 0.1715, 0.6913, 0.6422], ["C", "2i", 0.2747, 0.5746, 0.2585], ["C", "2i", 0.302, 0.8977, 0.7179], ["C", "2i", 0.3054, 0.97, 0.8417], ["C", "2i", 0.4181, 0.1158, 0.7885], ["H", "2i", 0.0419, 0.8312, 0.4585], ["H", "2i", 0.1158, 0.1033, 0.1359], ["H", "2i", 0.1356, 0.4768, 0.7994], ["H", "2i", 0.1605, 0.469, 0.6274], ["H", "2i", 0.1914, 0.6892, 0.8622], ["H", "2i", 0.2136, 0.6184, 0.3454], ["H", "2i", 0.2512, 0.9758, 0.636], ["H", "2i", 0.2645, 0.6514, 0.1643], ["H", "2i", 0.3177, 0.6979, 0.5681], ["H", "2i", 0.3232, 0.1983, 0.7428], ["H", "2i", 0.4282, 0.5403, 0.2546], ["H", "2i", 0.4449, 0.8949, 0.2872], ["H", "2i", 0.4491, 0.1386, 0.8754], ["H", "2i", 0.4529, 0.8616, 0.6741], ["O", "2i", 0.1164, 0.112, 0.3469], ["O", "2i", 0.1677, 0.327, 0.4116], ["O", "2i", 0.2259, 0.914, 0.9752], ["Se", "2i", 0.2742, 0.3525, 0.0977]]}}, "measured": ["Measured at 100 K: a = 6.388 Å, b = 9.236 Å, c = 9.469 Å, α = 73.41°, β = 74.03° and γ = 81.77° (Chem.Commun., 2013; COD 7109240). The relaxed volume is 3.9% smaller. In the measured cell, the relaxed fractional coordinates put every atom but H within 0.06 Å of its measured place, and every H within 0.20 Å. A measured place of H is often rough, above all where it was found with X-rays, which hardly see H and put it too near the atom that it is bonded to."], "notes_on_the_results": {"notes": ["DFT reaches this structure both by itself and after a learned potential has taken the relaxation's first steps. No distortion of lower symmetry was looked for, except any that an order of spins or orbitals brings, so the crystal may be unstable against one.", "The strongest bonds, judged by their lengths, form separate C₁₀H₁₄O₃Se groups, and the shortest contact between those is H–H at 2.31 Å. Between atoms other than H it is O–O at 3.00 Å.", "No moments survive from a start with parallel spins.", "The band gap is indirect, from the zone-boundary point k = (0.5, 0, 0.5) to a point near k = (0.05, −0.29, 0.33). The least direct gap lies at the zone-boundary point k = (0.5, 0.5, 0.5). Here k is in the reciprocal axes of the conventional cell."]}, "run_times": {"relaxation_and_ground_state": ["The learned potential PET-MAD, first guess at the structure, which DFT may not use (56 atoms): 39 s on 4 vCPUs (AMD EPYC).", "r²SCAN+rVV10 single point, 2 runs (56 atoms, 24 k-points, spin-polarised): 14 to 19 s each on 16 vCPUs.", "r²SCAN+rVV10 relaxation, 4 runs (56 atoms): from 18 s (12 k-points, 11 steps) to 34 s (24 k-points, 15 steps) on 16 vCPUs (AMD EPYC), summing to 93 s.", "r²SCAN+rVV10 single point with band energies, 3 runs (56 atoms, 24 k-points): from 11 s (bands at 30 k-points) to 22 s (bands at 86 k-points) on 16 vCPUs (AMD EPYC), summing to 52 s.", "Together these used 50 vCPU-minutes."]}}